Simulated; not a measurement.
{"formula": "SrSnO3", "space_group": "Cmcm", "property": "point defect", "of": {"defect": "N on O's site", "site": ["O", "8f", 0, 0.3748, 0.5489]}, "method": {"name": "r²SCAN supercell at one k-point, searched from several starting structures in PBEsol, corrected for its size, and set against HSE06's band edges", "program": "VASP 6.6.1, with our DFT code for the band edges and the permittivity, and pydefect 0.10.1 for the correction", "known_error": "Twenty-four acceptors' levels were 0.26 eV from measured ones on average, and mostly too deep; formation energies were 0.5 eV off for Schottky and Frenkel pairs, nearly all in halides, and a like calculation of neutral oxygen vacancies was 0.8 eV off."}, "notes": ["N₂ and O₂ are taken as no richer than at 1000 K and 1 bar, and all else is at 0 K.", "The remaining notes are on the crystal's structure and ground state.", "The gap in r²SCAN is typically 20 to 30% too narrow, by our tests."], "caution": "Some of these results are doubtful; see the notes after them.", "values": {"host_band_gap_eV": 4.13, "stable_charges": [0, -1], "further_charges_may_be_stable": true, "transition_levels": [{"charges": "0/-1", "above_valence_band_eV": 2.78, "below_conduction_band_eV": 1.34}], "formation_energy_with_fermi_level_at_valence_band_top_eV": {"0": 2.91, "-1": 5.7}, "formation_energy_with_fermi_level_in_mid_gap_eV": 2.91, "growth_for_these_energies": {"favours_the_defect": "most", "chemical_potentials_from_elements_at_0_K_eV": {"N": -1.03, "O": -2.87}, "in_equilibrium_with": ["the phases into which the crystal would decompose, in its place", "N₂ gas at 1000 K and 1 bar", "elemental Sn", "solid Sr₃Sn₂O₇ from the Materials Project", "solid Sr₂Sn₃O₈ (structure by analogy)"]}, "unpaired_electrons": {"0": 1, "-1": 0}, "capture_of_a_carrier": {"charge_before": -1, "captures": "hole", "zero_phonon_line_eV": 2.78, "relaxation_energy_eV": 0.92, "mean_phonon_energy_meV": 48, "huang_rhys_factor": 19.1, "classical_barrier_to_nonradiative_capture_eV": 0.95, "emission_peak_if_radiative_eV": 1.87, "emission_width_at_300_K_eV": 0.58}}, "structure": {"cell": {"a": 3.187, "b": 10.78, "c": 7.706}, "sites": [["Sr", "4c", 0, 0.2562, 0.25], ["Sn", "4a", 0, 0, 0], ["O", "4c", 0, 0.9337, 0.25], ["O", "8f", 0, 0.3748, 0.5489]], "relaxed_in": "r²SCAN", "starting_structure": "a calculated one from the Alexandria database"}, "ground_state": {"method": "r²SCAN", "program": "our DFT code", "energy_above_hull_meV_per_atom": 68, "magnetic_order": "none"}, "notes_on_the_results": {"notes": ["Charges from +1 to −1 were calculated, in a supercell of 50 atoms whose images lie 9.5 Å apart. There, at one mean-value k-point, away from Γ, VASP relaxed ten defect structures with PBEsol, and then, with r²SCAN, the best at each charge that the defect held. A relaxation stops, often at its first step in the second functional, once it is predicted to gain under 4 meV more in the first or 8 meV in the second, and that gain is counted. One that runs out of steps may have up to 50 meV left. The size correction (after Kumagai and Oba) uses a static permittivity of 11.0 to 13.3 by axis. Of two sites it is on the one that is lowest at a charge of −1, by 0.30 eV in PBEsol. Its other charges were started only there, and on another site its levels may differ.", "Aligned by the mean electrostatic potential, HSE06's valence-band top lies 0.84 eV below r²SCAN's, and its conduction-band bottom 0.14 eV above r²SCAN's, whose gap is 3.15 eV with the supercell's settings. These values leave out spin–orbit coupling, which hardly changes the ground state's gap. Unless it is said below, a deep level stays put while those edges move, so its depth changes by that edge's shift.", "At a charge of −1, it has 2 Sn at 2.09 Å and 3 Sr at 2.58 Å, where O had 2 Sn at 2.12 Å and 3 Sr at 2.63 Å. At a charge of 0, with one unpaired electron and 79% of the atoms' spin on one N, it has 2 Sn at 2.15 Å and 3 Sr at 2.62 to 2.80 Å, where O had 2 Sn at 2.12 Å and 3 Sr at 2.63 Å. At a charge of +1, it has 2 Sn at 2.19 Å and 3 Sr at 2.63 to 2.99 Å, where O had 2 Sn at 2.12 Å and 3 Sr at 2.63 Å.", "These energies put the crystal 29 meV per atom above its competing phases of other formulas, which is within the functional's error, so it is taken as level with them, which narrows the chemical potentials' range or fixes them.", "At a charge of −1 the defect can capture a hole from the valence-band top, which frees 2.78 eV. The atoms then move, by 2.3 amu^½ Å in mass-weighted distance, and give 0.92 eV to phonons, so the emission peaks at 1.87 eV. Of that relaxation, 0.38 eV is the correction for the cell's size, mostly for the ions' polarisation beyond it. The motion and its forces are only those within the cell. By the forces that set off that motion, the phonons' mean energy is 48 meV, and so the Huang–Rhys factor is 19. That makes the band 0.49 eV wide at half its height in the cold, and 0.58 eV at 300 K. The two states' parabolas cross 0.95 eV up, which is the classical barrier to capture without light. Any error in HSE06's gap passes into these energies. Stiff modes rule the phonons' mean energy, so the Huang–Rhys factor is a lower bound. The hole is taken from its band's edge, though by this method it first traps itself in this crystal, by 0.78 eV, which would lower the zero-phonon line by as much. In our tests in GaN, this method's emission peaks were 0.15 to 0.9 eV too low.", "At a charge of +1, but for the move of the valence-band top to HSE06's, holes are bound hardly more deeply than in the perfect crystal, if at all, and may lie on the host. So that charge isn't counted. Whether a charge more positive than 0 is stable isn't known, since that turns on an energy that this method can't give.", "These numbers aren't settled, and are only for information. With the Fermi level at the valence-band top, the formation energy came out at 2.57 eV at a charge of +1. Counted from the valence-band top, the runs put the level (+1/0) at 0.34 eV.", "Only the nearest neighbours are listed, so longer bonds may be left out. HSE06 often makes so wide a gap too narrow, by a few tenths of an eV or, in the widest, by over 2 eV, so levels may lie further from one edge or both than is given, and one just inside the true gap may be missed. The edges' error also passes into the formation energies of charged states, and of those with a shallow or localised carrier.", "The remaining notes are on the crystal's structure and ground state.", "The crystal lies 68 meV per atom above another structure of this formula, a measured one (COD 9014162) in space group Pnma."]}, "run_times": {"this_property": ["Our DFT code, r²SCAN single point (10 atoms, 80 k-points): 4 s on 4 vCPUs (AMD EPYC).", "Our DFT code, HSE06 single point with band energies (10 atoms, 48 k-points, bands at 1 k-point): 31 s on 16 vCPUs (Intel Xeon).", "Our DFT code, r²SCAN single point with band energies (10 atoms, 144 k-points, bands at 4 k-points): 9 s on 4 vCPUs (Intel Xeon).", "Our DFT code, r²SCAN DFPT Γ-point phonons, permittivity and Born charges with their ground state (10 atoms, 80 k-points, further k-points of its own for the field's response): 31 s on 16 vCPUs (Intel Xeon).", "pydefect, finite-size charge corrections, 10 runs: 1 to 2 s each on 4 vCPUs (AMD EPYC), summing to 19 s.", "Its runs, timed or not, include those on the perfect crystal, and any on an element, but not those behind its hull of competing phases."]}}